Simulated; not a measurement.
{"formula": "ZnS", "space_group": "R3m", "property": "elastic stiffness", "method": {"name": "r²SCAN, from the stresses under strains of about 1% with the atoms relaxed, at 0 K", "program": "dft", "known_error": "In our tests of r²SCAN on semiconductors and insulators without moments, the bulk modulus was typically 6% from the measured one (167 crystals), and the shear modulus 4%, mostly too high (57)."}, "notes": ["The constants are the independent ones, in Voigt's notation, with x along a and y in the plane of a and b.", "The first three moduli are a polycrystal's, as Hill's means of Reuss's and Voigt's bounds, and they give the sound speeds and the Debye temperature. The hydrostatic bulk modulus is a single crystal's, in the limit of zero pressure. The minimum conductivity is Cahill's estimate of what vibrations alone would carry in the same solid fully disordered, at high temperature, and isn't the crystal's.", "An elastically stable crystal can still have unstable vibrations.", "The remaining notes are on the crystal's structure and ground state.", "The gap in r²SCAN is typically 20 to 30% too narrow, by our tests."], "values": {"bulk_modulus_GPa": 78.4, "shear_modulus_GPa": 35.8, "young_modulus_GPa": 93.1, "poisson_ratio": 0.3, "elastically_stable": true, "elastic_constants_GPa": {"C11": 130, "C12": 60.0, "C13": 45.1, "C33": 146, "C44": 30.9, "C14": -1.7}, "density_g_per_cm3": 4.13, "hydrostatic_bulk_modulus_GPa": 78.4, "bulk_modulus_bounds_GPa": [78.4, 78.4], "shear_modulus_bounds_GPa": [35.1, 36.4], "universal_anisotropy_index": 0.18, "bulk_over_shear_modulus": 2.19, "young_moduli_along_x_y_z_GPa": [97.4, 97.4, 125], "linear_compressibilities_along_x_y_z_per_TPa": [4.27, 4.27, 4.21], "longitudinal_sound_speed_km_per_s": 5.52, "transverse_sound_speed_km_per_s": 2.94, "mean_sound_speed_km_per_s": 3.29, "debye_temperature_K": 363, "minimum_lattice_thermal_conductivity_W_per_m_K": 0.87}, "measured": ["Measured on ZnS (phase not stated): Debye temperature 315 K (calorimetric, low-temperature limit).", "Measured on ZnS (phase not stated): Debye temperature 315 K.", "Measured on ZnS (phase not stated): Debye temperature 310 K.", "Measured on ZnS (phase not stated): Poisson's ratio 0.29 (CVD).", "Measured on ZnS (phase not stated): Poisson's ratio 0.29 (FLIR grade).", "Measured on ZnS (phase not stated): Young's modulus 76 GPa.", "Measured on ZnS (phase not stated): Young's modulus 74 GPa (standard grade).", "Measured on ZnS (zincblende, F-43m): bulk modulus 77 GPa (low-temperature limit).", "Measured on ZnS (phase not stated): bulk modulus 76.9 GPa.", "Measured on ZnS (zincblende, F-43m): bulk modulus 77 GPa.", "Measured on ZnS (hexagonal, P63mc): density 4.09 g/cm³.", "Measured on ZnS (phase not stated): density 4.088 g/cm³ (single crystal, 300 K).", "Measured on ZnS (phase not stated): density 4.06 g/cm³ (298 K).", "Measured on ZnS (sphalerite, F-43m): longitudinal speed of sound 5.38 km/s (isotropic polycrystal average).", "Measured on ZnS (β, F-43m): longitudinal speed of sound 5.51 km/s.", "Measured on ZnS (sphalerite, F-43m): longitudinal speed of sound 5.31 km/s (mean value for mineral).", "Measured on ZnS (cubic, F-43m): shear modulus 33 GPa (polycrystal, 293 K, isotropic average from single-crystal data).", "Measured on ZnS (F-43m): shear modulus 30.9 GPa (isotropic average of measured elastic constants).", "Measured on ZnS (sphalerite, F-43m): shear modulus 32.3 GPa (isotropic polycrystalline average).", "Measured on ZnS (sphalerite, F-43m): transverse speed of sound 2.56 km/s.", "Measured on ZnS (F-43m): transverse speed of sound 2.78 km/s (from the shear modulus and density).", "Measured on ZnS (sphalerite, F-43m): transverse speed of sound 2.56 km/s (mean value for mineral)."], "structure": {"cell": {"a": 3.811, "c": 149.437}, "sites": [["Zn", "3a", 0, 0, 0], ["Zn", "3a", 0, 0, 0.0417], ["Zn", "3a", 0, 0, 0.1042], ["Zn", "3a", 0, 0, 0.1667], ["Zn", "3a", 0, 0, 0.2292], ["Zn", "3a", 0, 0, 0.2917], ["Zn", "3a", 0, 0, 0.3542], ["Zn", "3a", 0, 0, 0.4167], ["Zn", "3a", 0, 0, 0.4792], ["Zn", "3a", 0, 0, 0.5209], ["Zn", "3a", 0, 0, 0.5834], ["Zn", "3a", 0, 0, 0.6458], ["Zn", "3a", 0, 0, 0.7292], ["Zn", "3a", 0, 0, 0.7917], ["Zn", "3a", 0, 0, 0.875], ["Zn", "3a", 0, 0, 0.9375], ["S", "3a", 0, 0, 0.0156], ["S", "3a", 0, 0, 0.0573], ["S", "3a", 0, 0, 0.1198], ["S", "3a", 0, 0, 0.1823], ["S", "3a", 0, 0, 0.2448], ["S", "3a", 0, 0, 0.3073], ["S", "3a", 0, 0, 0.3698], ["S", "3a", 0, 0, 0.4323], ["S", "3a", 0, 0, 0.4948], ["S", "3a", 0, 0, 0.5365], ["S", "3a", 0, 0, 0.599], ["S", "3a", 0, 0, 0.6615], ["S", "3a", 0, 0, 0.7448], ["S", "3a", 0, 0, 0.8073], ["S", "3a", 0, 0, 0.8907], ["S", "3a", 0, 0, 0.9531]], "relaxed_in": "r²SCAN", "starting_structure": "a measured one from the Crystallography Open Database"}, "ground_state": {"method": "r²SCAN", "program": "dft", "energy_above_hull_meV_per_atom": 0, "magnetic_order": "none"}, "run_times": {"this_property": ["r²SCAN relaxation in a fixed cell for the elastic constants, 5 runs (32 atoms, 64 k-points): from 35 s to 98 s (both of those: 3 steps) on 16 vCPUs, summing to 5.4 min."]}}